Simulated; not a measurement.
{"formula": "BiNiPaO6", "space_group": "P312", "property": "Bader charges", "method": {"name": "r²SCAN+U (U = 2.4 eV on Ni), with Bader's analysis of the density", "program": "our DFT code", "known_error": "In our tests on over 100 crystals, our DFT code's and VASP's mean charges of an element differed by 0.01 e in the median, and by about 0.3 e at most, in perchlorates, where our DFT code's match a calculation with all the electrons."}, "notes": ["A Bader charge is not an oxidation state: in a salt it's usually smaller, and in an alloy it also counts how the atoms share the space.", "Our own script averages the atoms' charges, and gives any maximum of the density on a bond between two like atoms of a non-metal or metalloid to those atoms.", "The values leave out spin–orbit coupling.", "The remaining notes are on the crystal's structure and ground state.", "Few compounds of Pa have been made, so a missing competing phase is likelier than usual.", "In our tests on oxides of divalent Mn or Ni, the gap in r²SCAN with a U was mostly too narrow, by up to 1.8 eV.", "r²SCAN+U can choose the wrong magnetic order, or give one to a crystal that really has none."], "structure": {"cell": {"a": 5.272, "c": 4.856}, "sites": [["Bi", "1a", 0, 0, 0], ["Ni", "1c", "1/3", "2/3", 0], ["Pa", "1f", "2/3", "1/3", 0.5], ["O", "6l", 0.0074, 0.3372, 0.7631]], "relaxed_in": "r²SCAN+U (U = 2.4 eV on Ni)", "starting_structure": "a calculated one from the Alexandria database"}, "values": {"mean_charges_e": {"Bi": 2.63, "Ni": 1.36, "Pa": 3.05, "O": -1.17}, "mean_basin_volumes_Å3": {"Bi": 12.3, "Ni": 8.7, "Pa": 15.9, "O": 13.3}}, "ground_state": {"method": "r²SCAN+U", "program": "our DFT code", "energy_above_hull_meV_per_atom": 61, "magnetic_order": "antiferromagnetic"}, "run_times": {"this_property": ["Our DFT code, r²SCAN+U single point with Bader charges (18 atoms, 192 k-points, spin-polarised): 47 s on 16 vCPUs (Intel Xeon)."]}}